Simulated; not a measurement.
{"formula": "Y2RhIr3Ge4", "space_group": "P-4m2", "property": "plasma frequency and Fermi velocity", "method": {"name": "r²SCAN", "program": "The DFT code and BoltzTraP2 26.3.1", "known_error": "In our tests on 28 metals, its plasma frequencies missed the measured ones by 13% in the median and were mostly too high, most of all in the magnets Fe and FeSn, at 1.7 and 2.6 times the measured."}, "notes": ["BoltzTraP2 interpolated the bands from 288 irreducible k-points. The sums over the Fermi surface are at 300 K, without spin–orbit coupling. The plasma frequency is Drude's, unscreened. All electrons are taken to have one mean free path λ, which isn't calculated. Correlations that make electrons heavier are left out."], "structure": {"cell": {"a": 4.193, "c": 10.07}, "sites": [["Y", "2g", 0, 0.5, 0.2538], ["Rh", "1a", 0, 0, 0], ["Ir", "1b", 0.5, 0.5, 0], ["Ir", "2g", 0, 0.5, 0.6302], ["Ge", "1c", 0.5, 0.5, 0.5], ["Ge", "1d", 0, 0, 0.5], ["Ge", "2g", 0, 0.5, 0.8693]], "relaxed_in": "r²SCAN", "starting_structure": "a calculated one from the Alexandria database"}, "values": {"plasma_frequency_eV": 3.92, "rms_fermi_velocity_1e5_m_per_s": 4.73, "resistivity_times_mean_free_path_1e-16_ohm_m2": 16.3, "lowest_plasma_frequency_eV": 2.19, "highest_plasma_frequency_eV": 4.55, "resistivity_times_mean_free_path_along_best_axis_1e-16_ohm_m2": 12.4, "resistivity_times_mean_free_path_along_worst_axis_1e-16_ohm_m2": 43.9}, "ground_state": {"method": "r²SCAN", "program": "dft", "energy_above_hull_meV_per_atom": 11, "magnetic_order": "none"}, "notes_on_the_results": {"notes": ["The plasma frequency is 4.55 eV in the ab plane and 2.19 along c, with a root mean square of 3.92. On their own k-mesh, these sums have 0.47 states per eV and atom at the Fermi level.", "The resistivity times λ is 12.4 × 10⁻¹⁶ Ω m² in the ab plane and 43.9 along c, with a harmonic mean of 16.3."]}, "run_times": {"this_property": ["r²SCAN single point with band energies (10 atoms, 256 k-points, bands at 50 k-points): 24 s on 4 vCPUs (AMD EPYC).", "r²SCAN single point with band energies, 4 runs (10 atoms, 256 k-points): from 13 s (bands at 126 k-points) to 27 s (bands at 320 k-points) on 16 vCPUs (AMD EPYC), summing to 81 s.", "BoltzTraP2, band interpolation and Boltzmann transport, 3 runs (10 atoms, 7 bands): from 5 s (288 irreducible k-points) to 6 s (126 irreducible k-points) on 4 vCPUs (Intel Xeon), summing to 17 s.", "Together these used 24 vCPU-minutes."]}}